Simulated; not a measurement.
{"formula": "Ti2ZnIn", "space_group": "P4/mmm", "property": "optical response and colour of a metal", "method": {"name": "r²SCAN", "program": "dft", "known_error": "In our tests on 21 metals, its reflectance near 633 nm missed the measured one by 4 percentage points in the median, but by 19 to 28 in copper, TiN and AuAl₂, and in an earlier test by 38 in VN."}, "notes": ["The spectrum is that of independent particles, without local fields or spin–orbit coupling. The free electrons' damping isn't calculated, but taken as 0.1 eV. The transitions between bands are smeared by 0.1 eV, and their lifetimes, which would smooth peaks and dips, are left out.", "A reflectance is a flat surface's at normal incidence, and the colour is that of its mirror reflection in daylight. They and ε are means over polarisations. The film is free-standing and has that mean ε, and the sunlight is AM1.5G. The sphere is far smaller than the wavelength, and a value for a range is a mean over photon energy.", "These are the figures of the magnetic order that is given, and can change much with that order. The plasma energy and colour can be far off if the moments are false.", "The lowest plasmon is taken as the first energy at which ε₁ rises through zero with an ε₂ under 2, or under 5 if that zero is sharp. The strongest peak of energy loss can lie far higher. Over 8 eV ε₁ often grazes zero, so the plasmon can be many eV wide, and another zero could have counted. Its energy hasn't been tested against measurement.", "The remaining notes are on the crystal's structure and ground state.", "r²SCAN can give a metal moments that are too large, or that the real one lacks, and can choose the wrong order."], "values": {"unscreened_plasma_energy_of_free_electrons_eV": 3.48, "least_unscreened_plasma_energy_over_polarisations_eV": 2.07, "polarisation_of_plasmon_and_onset": "across c", "lowest_plasmon_eV": 14.22, "interband_onset_eV": null, "reflectance_percent": {"450 nm": 49, "550 nm": 50, "633 nm": 50, "650 nm": 51}, "permittivity_at_633_nm": {"ε1": 2.3, "ε2": 19}, "interband_ε2": {"0.5 eV": 27, "0.75 eV": 26, "1 eV": 30, "1.25 eV": 29, "1.5 eV": 24, "2 eV": 18, "3 eV": 15, "5 eV": 12}, "colour_CIELAB": {"L*": 76, "a*": 0, "b*": 0, "C*": 1}, "sunlight_absorbed_by_an_opaque_piece_percent": 46, "daylight_through_a_10_nm_film_percent": 25, "width_of_hyperbolic_range_eV": 0.0, "absorption_of_a_small_sphere_in_water_um2_per_um3": {"400 to 700 nm": 15, "700 to 1350 nm": 5.1}, "mean_interband_ε2_from_800_to_2500_nm": 27}, "structure": {"cell": {"a": 4.032, "c": 4.271}, "sites": [["Ti", "2e", 0, 0.5, 0.5], ["Zn", "1a", 0, 0, 0], ["In", "1c", 0.5, 0.5, 0]], "relaxed_in": "r²SCAN", "starting_structure": "a calculated one from the Alexandria database"}, "ground_state": {"method": "r²SCAN", "program": "dft", "energy_above_hull_meV_per_atom": 0, "magnetic_order": "antiferromagnetic"}, "notes_on_the_results": {"notes": ["The free electrons' plasma energy is 3.48 eV (4.0 across c and 2.1 along c). The plasmon is given for light polarised across c, where the crystal conducts best. That polarisation's ε₁ first rises through zero at 0.79 eV, but with an ε₂ of 26 that is too damped to count as a plasmon. The lowest zero that is sharp, or has little loss, is the plasmon at 14.22 eV.", "Up to 8 eV, the mean ε₂ of the transitions between bands has local peaks of 31 at 1.1 eV and 18 at 5.4 eV. For light polarised across c, the ε₂ of the transitions between bands is already over 1 at 0.3 eV, the lowest energy that is looked at, so no onset is given. A clear window, in which it stays under 1 just above the plasmon, is looked for only where the plasmon lies under 5 eV.", "At 633 nm, depending on the polarisation, it reflects 49% across c and 53% along c, a contrast of 4 points.", "Between 0.5 and 5 eV, a small sphere of it in water absorbs with its most prominent peak at 3.92 eV, where its cross-section for each volume is 51 μm² per μm³ and ε is −0.54 + 4.6i for the polarisation that absorbs most. The sphere's plasmon needs ε₁ near −3.5 and a small ε₂.", "From 2.12 eV to 3.07 eV, ε₁ is negative for one polarisation and positive for another, and that is the widest of several such stretches. But to count as hyperbolic it has to be larger in size than ε₂ in both, and no such range is 0.05 eV wide. Within that stretch it comes nearest at 2.48 eV, where ε is 3.3 + 17i across c and −3.2 + 17i along c."]}, "run_times": {"this_property": ["r²SCAN single point with independent-particle optics (8 atoms, 576 k-points, 62 empty bands, spin-polarised): 34 min on 4 vCPUs (AMD EPYC)."]}}